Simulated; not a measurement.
{"formula": "GdSeI", "space_group": "Pmmn", "property": "electric field gradients and quadrupole couplings", "method": {"name": "r²SCAN+rVV10", "program": "dft", "known_error": "In our tests on 74 crystals, none a known magnet or with a U, 83 quadrupole couplings lay typically 10% from the measured ones, but small ones can be far off, and in four salts with nearly degenerate d orbitals Fe's Mössbauer splittings were mostly 1.6 to 3 times too large."}, "notes": ["The gradients are for atoms at rest. Vzz is the tensor's principal value of largest size. A coupling is the size of eQVzz/h, for the isotope's tabulated quadrupole moment Q (Stone, IAEA, INDC(NDS)-0833, 2021).", "Spin–orbit coupling is left out, which can move the gradients at and beside Gd and I. In our tests it moved some heavy elements' by next to nothing, and Bi's in Bi₂Se₃ by over half.", "The gradient at Gd is less sure than the known error says: in our tests on three metals, Gd's was 0.4 to 1.6 times the measured one.", "The gradients are those of the magnetic state, whose order, uneven filling of the orbitals or slight distortion can give a site a gradient or an asymmetry that the structure's symmetry forbids. Where it makes a site's atoms differ, the largest is given. An NQR line leaves out the hyperfine field of that order, which would split it.", "The remaining notes are on the crystal's structure and ground state.", "The gap in r²SCAN+rVV10 is typically 20 to 30% too narrow, by our tests.", "With spin–orbit coupling a gap in r²SCAN+rVV10 is usually too narrow, so it needn't be nearer the real one than the gap without.", "r²SCAN+rVV10 can choose the wrong magnetic order, or give one to a crystal that really has none."], "values": {"sites": {"Gd": {"Vzz_1e21_V_per_m2": -1.77, "asymmetry": 0.08, "isotope": "155Gd", "quadrupole_coupling_size_MHz": 54.2, "highest_NQR_line_MHz": 27.2}, "Se": {"Vzz_1e21_V_per_m2": 1.37, "asymmetry": 0.3}, "I": {"Vzz_1e21_V_per_m2": -11.7, "asymmetry": 0.21, "Vzz_axis": "along b", "isotope": "127I", "quadrupole_coupling_size_MHz": 195, "highest_NQR_line_MHz": 58.1}}}, "structure": {"origin_choice": 2, "cell": {"a": 4.282, "b": 5.677, "c": 8.869}, "sites": [["Gd", "2a", 0.25, 0.25, 0.1294], ["Se", "2b", 0.25, 0.75, 0.0891], ["I", "2b", 0.25, 0.75, 0.6245]], "relaxed_in": "r²SCAN+rVV10", "starting_structure": "a calculated one, made by putting other elements into a structure from the Materials Project or the Crystallography Open Database and relaxing it with the learned potential PET-OMat"}, "ground_state": {"method": "r²SCAN+rVV10", "program": "dft", "energy_above_hull_meV_per_atom": 7, "magnetic_order": "antiferromagnetic"}, "notes_on_the_results": {"notes": ["By Löwdin's projections, I's p orbital along the axis of Vzz holds 1.84 electrons, and the two across it 1.73 each on average. These counts move charge from anions to cations, so they compare only between sites with like neighbours, and to about 0.03 electron. In our tests an imbalance of under 0.2 electron followed the gradient poorly."]}, "run_times": {"this_property": ["r²SCAN+rVV10 single point with electric field gradients (12 atoms, 108 k-points, spin-polarised): 51 s on 16 vCPUs (Intel Xeon).", "r²SCAN+rVV10 single point (12 atoms, 108 k-points, spin-polarised): 64 s on 16 vCPUs (Intel Xeon).", "Together these used 31 vCPU-minutes."]}}